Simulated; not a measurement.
{"reaction": "[La(C₃H₂O₄)(H₂O)₈]⁺ + C₃H₂O₄²⁻ ⇌ [La(C₃H₂O₄)₂(H₂O)₇]⁻ + H₂O", "what": "Binding of C₃H₂O₄²⁻, to give La(III) with 2 × malonate, at a net charge of −1", "ligand": {"name": "malonate", "as_a_neutral_molecule": "C₃H₄O₄", "SMILES_without_its_movable_protons,_and_with_its_donors_numbered": "[O-:1]C(=[O:2])CC([O-:3])=[O:4]"}, "about": "An equilibrium in water at 25 °C and infinite dilution, of the sort that decides what wet etches, cleans and polishes dissolve and keep in solution. A complex here has one central atom, and is given in its lowest form found, with whatever number of bound waters that has. Ions and ligands are crossed to fill series, so many of these species would really precipitate, polymerise or react further, or form too slowly to be seen, and none of that is considered.", "series": ["Binding of C₃H₂O₄²⁻, to give M(III) with 2 × malonate, at a net charge of −1", "Binding of L, with a charge of −2, to give La(III) with 2 × L, at a net charge of −1", "Binding of C₃H₂O₄²⁻, to give La(III) with n × malonate, at a net charge of +3 − 2n"], "method": {"solvent": "There are two models of the water, both inside a continuum. The fuller one gives each solute 12 explicit outer waters, beyond any that are bound to its centre. The other has no outer waters. The continuum has no hydrogen bonds, and hydrates small or highly charged ions too weakly, so without outer waters a reaction that neutralises charge is often too favourable by many powers of ten.", "structures": "The learned potential OrbMol-v2, with a cheap continuum and corrections from DFT, searched the number of bound waters, the donors, the protons' places, the shape and the conformation. The lowest forms were then relaxed in B3LYP-D4 by PySCF, in C-PCM water with SMD's radii, with def2-SVP on H to F, def2-TZVP on heavier atoms (less the main groups' f functions), and diffuse functions on N, chalcogens and halogens. They were ranked by their free energy in ωB97M-V, the main method, less 8 kJ/mol for each bound water, which is our estimate of its gain from outer waters. The lowest was given outer waters, as were any close second and any likely form with one or two more bound waters, which may last only among outer ones. The lowest of those was then taken, by that method and the potential's vibrations, or by DFT's own where those were in doubt. It's used in every method. The model with no outer waters uses the form from which that cluster was begun, which needn't be its own lowest. Except under its clusters, a species is described below as it is with no outer waters.", "outer_waters": "The learned potential searched about 250 arrangements of the outer waters on that form, and B3LYP-D4 relaxed the whole of the likeliest cluster in which the solute keeps its protons and ligands. Its vibrations are from one-sided differences of DFT's forces, less the potential's estimate of their anharmonic error. A solute X has the chemical potential of X(H₂O)₁₂, less that of (H₂O)₁₂ at a twelfth of the liquid's concentration. One minimum so stands for the liquid's many arrangements. Bound waters may come off as it relaxes, which leaves more than 12 outer ones, and those further ones are subtracted at water's own chemical potential. The solute's conformation isn't searched again among the waters, so it may keep an inner hydrogen bond that they would really open. A free ligand, or an ion with only water's ligands, usually has the mean of two or three independent searches. Any CCSD(T) value with outer waters is ωB97M-V's, plus what CCSD(T) changes in the reaction without them, in which each proton is for this counted as H₃O⁺ less H₂O. There is none if a species has another form among the waters.", "free_energies": "All methods share the terms for nuclear motion: a rigid rotor with B3LYP-D4's unscaled harmonic vibrations, from differences of its forces, with Grimme's free-rotor entropy for modes under about 100 cm⁻¹. Small imaginary wavenumbers, which waters' nearly free turns often give, count as real. The terms include the spin's multiplicity and the symmetry number, which for a complex and its clusters is that of its donors on the nearest ideal polyhedron, halved if it's chiral and its ligand isn't. A linear complex has the whole molecule's, if that is larger. Other forms, conformers and orbital degeneracy aren't counted. Solutes are at 1 mol/L, and water is the pure liquid.", "stand_ins": "So it searched again, with a closed-shell element standing in for the centre, for the forms and outer waters of [La(C₃H₂O₄)(H₂O)₈]⁺, and for the forms and outer waters of [La(C₃H₂O₄)₂(H₂O)₇]⁻. DFT relaxed both results with the real element, and the second was taken if it was clearly lower or a new form.", "energies": "Final energies are single points by PySCF, in the def2-TZVPD basis with density fitting, in SMD's continuum of water at 25 °C, with SMD18's radii for Br and I and at least 2 Å for each metal. Elements past Kr have def2's scalar-relativistic core potentials, and there is no other relativity, no spin–orbit coupling and no counterpoise correction. The second continuum is C-PCM, with 1.2 times the van der Waals radii (1.32 Å for H, and at least 2.4 Å for metals) and no surface tensions. The values in a vacuum are on the same structures. There most ions with two or more negative charges don't bind their last electrons, which only the basis holds in.", "water": "With outer waters, a water molecule's chemical potential is the step from (H₂O)₁₂ to (H₂O)₁₃, by the means of about 16 searches of each. Without them, it's that of one molecule in the continuum, at 55.34 mol/L.", "properties": "Charges, spins and Wiberg's bond orders are of ωB97M-V's orbitals in SMD, in intrinsic atomic orbitals that are built on the free atoms' Hartree–Fock orbitals. The frontier levels are that calculation's too, where the lowest empty one is often a diffuse state, and the dipole is about the centre of mass.", "tests": "Of 464 species that were searched again with twice the starts, 13 came out over 14 kJ/mol lower with outer waters, which is 2.5 powers of ten in a constant, and 13 as much higher. The largest fall was 25 kJ/mol. Of 925 searches of outer waters on ions that had several, 1 ended over 25 kJ/mol above their middle one, or the lower of two. Such a stray is left out, but wouldn't be noticed in a complex with a ligand, which nearly always has only one. In 189 reactions with no outer waters, ωB97M-V/def2-QZVPPD was 2.9 kJ/mol from the main method on average (4.2% of their free energies' mean size). In 189 reactions with no outer waters, ωB97M-V by Psi4 was 0.9 kJ/mol from the main method on average (1.3% of their free energies' mean size).", "runs": "The runs below include those on rival forms, whose warnings needn't apply to the forms that are used."}, "results": [{"model": "with 12 outer waters", "equation": "[La(C₃H₂O₄)(H₂O)₈]⁺ + C₃H₂O₄²⁻ ⇌ [La(C₃H₂O₄)₂(H₂O)₇]⁻ + H₂O", "known_error": "Against 553 binding constants that were measured, or follow from measured constants, ωB97M-V's values with 12 outer waters were 2.5 powers of ten off on average (50% of their mean size), with a mean error of +1.8. The other methods' average misses were: PBE0-D3(BJ) 3.3, r²SCAN-D4 2.9, CCSD(T) 2.5 (on 131). Between like-charged cases that differ only in the ion or the ligand, the 2741 changes were off by 67% of their measured mean size, and 92% of the 1754 of a power of ten or more had the right sign. Within one oxidation state, the 2708 changes were off by 67% of their measured mean size, and 92% of the 1736 of a power of ten or more had the right sign. The check of ωB97M-V, whose marks were 2 powers of ten, 50% and 85%, was missed. For the 172 with a ligand that we class, like this one, as binding by two donors, the mean error was +2.3, with a standard deviation of 1.8. For the 7 with this case's charges, the mean error was +0.3, with a standard deviation of 2.8. For the 10 with this ion, the mean error was +0.7, with a standard deviation of 3.6. For the 6 with this ligand, the mean error was +1.2, with a standard deviation of 2.1.", "scatter": "Independent searches of one solute's outer waters scatter by about 6 kJ/mol, which here is a standard deviation of about 1.5 in the value.", "log₁₀ K of binding": {"ωB97M-V": 1.0, "PBE0-D3(BJ)": 0.2, "r²SCAN-D4": 0.7}, "agreement": "The 3 methods agree in sign, and span 0.8, or 80% of ωB97M-V's value. They share the structures and the model of the water, whose errors aren't in that spread."}, {"model": "with no outer waters", "equation": "[La(C₃H₂O₄)(H₂O)₈]⁺ + C₃H₂O₄²⁻ ⇌ [La(C₃H₂O₄)₂(H₂O)₇]⁻ + H₂O", "known_error": "Against 553 binding constants that were measured, or follow from measured constants, ωB97M-V's values with no outer waters were 9.3 powers of ten off on average (185% of their mean size), with a mean error of +9.3. The other methods' average misses were: PBE0-D3(BJ) 10.0, r²SCAN-D4 10.1, LC-ωPBE-D3(BJ) 10.4, CCSD(T) 9.1 (on 188). Between like-charged cases that differ only in the ion or the ligand, the 2741 changes were off by 121% of their measured mean size, and 93% of the 1754 of a power of ten or more had the right sign. Within one oxidation state, the 2708 changes were off by 120% of their measured mean size, and 93% of the 1736 of a power of ten or more had the right sign. The check of ωB97M-V, whose marks were 2 powers of ten, 50% and 85%, was missed. For the 172 with a ligand that we class, like this one, as binding by two donors, the mean error was +9.8, with a standard deviation of 4.6. For the 7 with this case's charges, the mean error was +9.1, with a standard deviation of 3.3. For the 10 with this ion, the mean error was +6.9, with a standard deviation of 5.5. For the 6 with this ligand, the mean error was +11.8, with a standard deviation of 3.9.", "log₁₀ K of binding": {"ωB97M-V": 7.6, "PBE0-D3(BJ)": 8.3, "r²SCAN-D4": 9.1, "LC-ωPBE-D3(BJ)": 7.0}, "agreement": "The 4 methods agree in sign, and span 2.1, or 28% of ωB97M-V's value. They share the structures and the model of the water, whose errors aren't in that spread.", "in_another_continuum": {"ωB97M-V in C-PCM": 16.7}}], "free_energy's_parts_kJ_per_mol": {"ωB97M-V energy in a vacuum": -1204.2, "ωB97M-V SMD solvation": 1116.7, "B3LYP-D4 nuclear motion, with spin and symmetry": 44.3, "total with no outer waters": -43.3, "ωB97M-V change to the model with outer waters": 37.4, "total with 12 outer waters": -5.8}, "species": [{"species": "[La(C₃H₂O₄)(H₂O)₈]⁺", "spin": "singlet", "coordination_number": 9, "shape": "capped square antiprismatic", "bonds_to_the_centre": [{"donor": "carboxyl O of C₃H₂O₄", "B3LYP-D4_lengths_Å": [2.571], "ωB97M-V_bond_orders": [0.31]}, {"donor": "H₂O", "B3LYP-D4_lengths_Å": [2.639, 2.651, 2.661, 2.664, 2.673, 2.677, 2.681, 2.682], "ωB97M-V_bond_orders": [0.26, 0.26, 0.25, 0.25, 0.24, 0.23, 0.24, 0.22]}], "ωB97M-V_charges_e": {"La": 1.7, "C₃H₂O₄": -1.52, "H₂O, on average": 0.1}, "most_positive_proton": {"on": "O", "ωB97M-V_charge_e": 0.425, "B3LYP-D4_bond_length_Å": 0.97}, "ωB97M-V_levels_eV": {"highest filled": -9.681, "lowest empty": 0.322}, "ωB97M-V_dipole_D": 33.42, "ωB97M-V_SMD_solvation_energy_kJ_per_mol": -647.8, "B3LYP-D4_zero_point_energy_kJ_per_mol": 645.5, "symmetry_number": 1, "searched": {"relaxations by the learned potential": 880, "constitutions ranked by DFT": 128, "forms that DFT began to relax": 26}, "other_forms": [{"form": "[La(C₃H₂O₄)(H₂O)₆]⁺", "spin": "singlet", "shape": "square antiprismatic", "donors": {"carboxyl O of C₃H₂O₄": 2, "H₂O": 6}, "free_energy_above_it_with_no_outer_waters_kJ_per_mol": {"ωB97M-V": -13.0, "PBE0-D3(BJ)": -10.6, "r²SCAN-D4": -3.4, "LC-ωPBE-D3(BJ)": -17.7}}, {"form": "[La(C₃H₂O₄)(H₂O)₇]⁺", "spin": "singlet", "shape": "square antiprismatic", "donors": {"carboxyl O of C₃H₂O₄": 1, "H₂O": 7}, "free_energy_above_it_with_no_outer_waters_kJ_per_mol": {"ωB97M-V": -4.0, "PBE0-D3(BJ)": -8.8, "r²SCAN-D4": -2.7, "LC-ωPBE-D3(BJ)": -9.5}}], "forms_compared_with_outer_waters": {"about": "Each is from its own search, and as DFT left it. Their free energies are by ωB97M-V and the learned potential's vibrations, and are unsure by about 10 kJ/mol. ", "forms": [{"form": "[La(C₃H₂O₄)(H₂O)₈]⁺", "spin": "singlet", "shape": "tricapped trigonal prismatic", "donors": {"carboxyl O of C₃H₂O₄": 1, "H₂O": 8}, "free_energy_kJ_per_mol": 0}, {"form": "[La(C₃H₂O₄)(H₂O)₆]⁺", "spin": "singlet", "shape": "dodecahedral", "donors": {"carboxyl O of C₃H₂O₄": 2, "H₂O": 6}, "free_energy_kJ_per_mol": 2}]}, "its_clusters_with_outer_waters": [{"hydrogen_bonds_given_to_the_outer_waters": 12, "hydrogen_bonds_taken_from_them": 9, "ωB97M-V_charge_on_them_e": 0.2, "B3LYP-D4_bonds_to_the_centre_Å": {"carboxyl O of C₃H₂O₄": [2.58], "H₂O": [2.644, 2.659, 2.681, 2.687, 2.697, 2.699, 2.718, 2.726]}, "ωB97M-V_chemical_potential_less_that_with_no_outer_waters_kJ_per_mol": -24.2}]}, {"species": "C₃H₂O₄²⁻", "spin": "singlet", "ωB97M-V_most_negative_donor's_charge_e": -0.79, "ωB97M-V_levels_eV": {"highest filled": -9.178, "lowest empty": 1.145}, "ωB97M-V_dipole_D": 4.65, "ωB97M-V_SMD_solvation_energy_kJ_per_mol": -908.0, "B3LYP-D4_zero_point_energy_kJ_per_mol": 134.9, "symmetry_number": 1, "searched": {"relaxations by the learned potential": 176, "constitutions ranked by DFT": 1, "forms that DFT began to relax": 2}, "its_clusters_with_outer_waters": [{"hydrogen_bonds_given_to_the_outer_waters": 0, "hydrogen_bonds_taken_from_them": 9, "ωB97M-V_charge_on_them_e": -0.65, "ωB97M-V_chemical_potential_less_that_with_no_outer_waters_kJ_per_mol": -29.5}, {"hydrogen_bonds_given_to_the_outer_waters": 0, "hydrogen_bonds_taken_from_them": 9, "ωB97M-V_charge_on_them_e": -0.65, "ωB97M-V_chemical_potential_less_that_with_no_outer_waters_kJ_per_mol": -34.2}, {"hydrogen_bonds_given_to_the_outer_waters": 0, "hydrogen_bonds_taken_from_them": 9, "ωB97M-V_charge_on_them_e": -0.63, "ωB97M-V_chemical_potential_less_that_with_no_outer_waters_kJ_per_mol": -34.3}]}, {"species": "[La(C₃H₂O₄)₂(H₂O)₇]⁻", "spin": "singlet", "coordination_number": 9, "shape": "tricapped trigonal prismatic", "bonds_to_the_centre": [{"donor": "carboxyl O of C₃H₂O₄", "B3LYP-D4_lengths_Å": [2.553, 2.581], "ωB97M-V_bond_orders": [0.33, 0.31]}, {"donor": "H₂O", "B3LYP-D4_lengths_Å": [2.657, 2.657, 2.667, 2.676, 2.679, 2.692, 2.719], "ωB97M-V_bond_orders": [0.24, 0.25, 0.24, 0.24, 0.23, 0.23, 0.21]}], "ωB97M-V_charges_e": {"La": 1.64, "C₃H₂O₄, on average": -1.53, "H₂O, on average": 0.06}, "most_positive_proton": {"on": "O", "ωB97M-V_charge_e": 0.42, "B3LYP-D4_bond_length_Å": 0.97}, "ωB97M-V_levels_eV": {"highest filled": -9.665, "lowest empty": 0.561}, "ωB97M-V_dipole_D": 4.56, "ωB97M-V_SMD_solvation_energy_kJ_per_mol": -408.3, "B3LYP-D4_zero_point_energy_kJ_per_mol": 730.8, "symmetry_number": 1.0, "searched": {"relaxations by the learned potential": 616, "constitutions ranked by DFT": 64, "forms that DFT began to relax": 18}, "other_forms": [{"form": "[La(C₃H₂O₄)₂(H₂O)₆]⁻", "spin": "singlet", "shape": "tricapped trigonal prismatic", "donors": {"carboxyl O of C₃H₂O₄": 3, "H₂O": 6}, "free_energy_above_it_with_no_outer_waters_kJ_per_mol": {"ωB97M-V": -5.0, "PBE0-D3(BJ)": 0.4, "r²SCAN-D4": 2.0, "LC-ωPBE-D3(BJ)": -6.6}}, {"form": "[La(C₃H₂O₄)₂(H₂O)₄]⁻", "spin": "singlet", "shape": "dodecahedral", "donors": {"carboxyl O of C₃H₂O₄": 4, "H₂O": 4}, "free_energy_above_it_with_no_outer_waters_kJ_per_mol": {"ωB97M-V": -16.1, "PBE0-D3(BJ)": -12.3, "r²SCAN-D4": -0.8, "LC-ωPBE-D3(BJ)": -26.0}}], "B3LYP-D4_harmonic_wavenumbers_cm⁻¹": "18i 17 23 38 49 66 68 70 75 84 89 89 104 108 118 120 127 131 135 149 157 174 178 181 184 190 192 208 218 220 223 233 235 238 241 249 257 304 324 328 329 347 374 377 411 414 440 450 452 462 500 506 510 515 518 581 581 623 627 698 699 715 716 806 813 827 830 900 908 927 928 966 966 989 989 1177 1178 1273 1274 1354 1354 1406 1407 1463 1465 1549 1551 1567 1574 1575 1592 1597 1599 1604 1622 1628 3066 3066 3129 3130 3147 3165 3279 3289 3409 3414 3706 3800 3802 3810 3813 3813 3813 3821", "B3LYP-D4_atoms_Å": "La 0.000 0.000 0.000; O -1.567 -2.016 0.009; C -2.334 -2.416 0.941; O -3.167 -1.674 1.529; C -2.205 -3.864 1.379; C -1.011 -4.143 2.313; O -0.949 -5.286 2.818; O -0.150 -3.226 2.514; H -3.119 -4.198 1.890; H -2.062 -4.502 0.492; O 1.899 1.021 -1.418; C 1.892 1.337 -2.651; O 1.534 0.551 -3.568; C 2.307 2.752 -3.013; C 1.216 3.811 -2.760; O 0.136 3.464 -2.181; O 1.467 4.977 -3.138; H 3.177 3.045 -2.404; H 2.599 2.813 -4.071; O -1.282 1.176 -2.008; O 1.488 -2.147 0.594; O 2.238 0.801 1.322; O -2.433 0.781 0.762; O -0.004 2.655 0.445; O -0.253 -0.540 2.589; O 0.433 -1.470 -2.194; H -2.125 1.471 -1.631; H -0.766 2.009 -2.175; H 1.491 -2.682 -0.215; H 0.934 -2.652 1.238; H 2.743 0.054 1.678; H 2.724 1.082 0.526; H -2.442 1.393 1.513; H -2.819 -0.078 1.099; H 0.800 2.906 0.925; H 0.106 3.037 -0.459; H -0.306 -1.531 2.629; H -1.113 -0.228 2.908; H -0.384 -1.774 -2.616; H 0.833 -0.798 -2.816", "forms_compared_with_outer_waters": {"about": "Each is from its own search, and as DFT left it. Their free energies are by ωB97M-V and the learned potential's vibrations, and are unsure by about 10 kJ/mol. ", "forms": [{"form": "[La(C₃H₂O₄)₂(H₂O)₇]⁻", "spin": "singlet", "shape": "tricapped trigonal prismatic", "donors": {"carboxyl O of C₃H₂O₄": 2, "H₂O": 7}, "free_energy_kJ_per_mol": 0}, {"form": "[La(C₃H₂O₄)₂(H₂O)₄]⁻", "spin": "singlet", "shape": "dodecahedral", "donors": {"carboxyl O of C₃H₂O₄": 4, "H₂O": 4}, "free_energy_kJ_per_mol": 24}]}, "its_clusters_with_outer_waters": [{"hydrogen_bonds_given_to_the_outer_waters": 6, "hydrogen_bonds_taken_from_them": 12, "ωB97M-V_charge_on_them_e": -0.32, "B3LYP-D4_bonds_to_the_centre_Å": {"carboxyl O of C₃H₂O₄": [2.613, 2.659], "H₂O": [2.643, 2.649, 2.65, 2.666, 2.686, 2.699, 2.766]}, "ωB97M-V_chemical_potential_less_that_with_no_outer_waters_kJ_per_mol": -28.4}], "the_first_cluster's_B3LYP-D4_atoms_Å": "La 0.000 0.000 0.000; O -1.341 -2.284 0.231; C -2.087 -2.569 1.226; O -3.164 -1.972 1.475; C -1.659 -3.710 2.146; C -0.153 -3.971 2.154; O 0.295 -5.026 1.652; O 0.584 -3.072 2.688; H -1.997 -3.478 3.166; H -2.194 -4.611 1.810; O 1.653 1.130 -1.679; C 1.572 1.209 -2.950; O 1.331 0.229 -3.696; C 1.776 2.582 -3.570; C 0.793 3.621 -3.032; O -0.390 3.240 -2.772; O 1.195 4.807 -2.895; H 2.805 2.917 -3.376; H 1.638 2.526 -4.660; O -1.555 0.799 -2.144; O 1.963 -1.611 0.755; O 1.828 1.243 1.548; O -2.570 0.515 0.485; O -0.528 2.589 0.009; O -0.253 -0.513 2.588; O 0.484 -1.653 -2.060; H -2.290 1.105 -1.586; H -1.159 1.615 -2.530; H 2.290 -2.214 0.047; H 1.600 -2.204 1.448; H 2.424 0.534 1.838; H 2.395 1.907 1.104; H -2.615 1.141 1.244; H -2.942 -0.338 0.812; H 0.003 3.250 0.504; H -0.495 2.894 -0.918; H 0.035 -1.449 2.739; H -1.116 -0.437 3.051; H -0.397 -1.960 -2.359; H 0.808 -1.013 -2.759; O 2.953 3.050 -0.221; H 3.345 3.758 -0.785; H 2.483 2.439 -0.840; O 0.106 2.839 3.154; H 0.658 2.131 2.762; H 0.342 3.611 2.598; O -2.777 -0.386 3.809; H -2.858 0.539 3.487; H -3.109 -0.944 3.077; O 3.739 5.079 -1.934; H 2.846 5.059 -2.361; H 3.786 5.939 -1.489; O -0.626 -4.774 -1.029; H -0.857 -3.856 -0.786; H -0.287 -5.118 -0.179; O 1.055 4.584 1.143; H 1.790 4.116 0.680; H 0.698 5.230 0.483; O -2.325 4.936 -1.776; H -2.786 4.380 -1.129; H -1.652 4.336 -2.184; O 2.564 -3.250 -1.375; H 3.332 -2.971 -1.895; H 1.796 -2.769 -1.772; O 3.100 -3.845 3.478; H 2.196 -3.577 3.180; H 3.419 -3.092 3.995; O 0.026 6.206 -0.834; H 0.480 5.778 -1.599; H -0.900 5.909 -0.962; O -2.337 -1.933 -2.373; H -2.221 -0.971 -2.500; H -2.190 -2.051 -1.410; O -2.506 2.151 2.717; H -1.569 2.443 2.877; H -3.054 2.944 2.807"}], "run_times": ["a search by a learned potential (OrbMol-v2, with a cheap continuum), with single points and forces by B3LYP-D4 in C-PCM water in PySCF, 3 runs (34 to 40 atoms): 986 to 1,742 s each on 16 vCPUs (AMD EPYC).", "relaxation of the likeliest forms by B3LYP-D4 in C-PCM water, in PySCF (25 atoms): 1,227 s on 8 vCPUs (AMD EPYC).", "relaxation of the likeliest forms by B3LYP-D4 in C-PCM water, in PySCF, 5 runs (34 to 40 atoms): 474 to 2,660 s each on 16 vCPUs (AMD EPYC, Intel Xeon).", "a search by a learned potential (OrbMol-v2, with a cheap continuum and a closed-shell stand-in for the centre), with single points and forces by B3LYP-D4 in C-PCM water in PySCF, 3 runs (34 to 40 atoms): 1,256 to 2,495 s each on 16 vCPUs (AMD EPYC).", "a search by a learned potential (OrbMol-v2, with a cheap continuum), with single points by B3LYP-D4 in C-PCM water in PySCF, 2 runs (3 to 9 atoms): 18 to 68 s each on 8 vCPUs (AMD EPYC).", "relaxation of the likeliest forms by B3LYP-D4 in C-PCM water, in PySCF, 2 runs (3 to 9 atoms): 17 to 71 s each on 4 vCPUs (AMD EPYC).", "vibrations by B3LYP-D4 in C-PCM water, in PySCF, 2 runs (3 to 9 atoms): 5 to 139 s each on 4 vCPUs (AMD EPYC).", "def2-TZVPD single points in PySCF, in four functionals in SMD water, and in ωB97M-V also in C-PCM and a vacuum, 7 runs (3 to 25 atoms): 11 to 1,351 s each on 4 vCPUs (AMD EPYC, Intel Xeon).", "def2-TZVPD single points in PySCF, in four functionals in SMD water, and in ωB97M-V also in C-PCM and a vacuum, 9 runs (28 to 34 atoms): 892 to 1,939 s each on 8 vCPUs (AMD EPYC, Intel Xeon).", "vibrations by B3LYP-D4 in C-PCM water, in PySCF, 7 runs (31 to 40 atoms): 1,026 to 1,977 s each on 32 vCPUs (AMD EPYC, Intel Xeon).", "vibrations by B3LYP-D4 in C-PCM water, in PySCF, 2 runs (28 to 31 atoms): 1,235 to 2,004 s each on 16 vCPUs (AMD EPYC).", "a search of outer waters by a learned potential (OrbMol-v2, with a cheap continuum), 7 runs (45 to 76 atoms): 874 to 1,803 s each on 32 vCPUs (AMD EPYC, Intel Xeon).", "relaxation with outer waters by B3LYP-D4 in C-PCM water, in PySCF, 8 runs (64 to 76 atoms): 909 to 3,908 s each on 32 vCPUs (AMD EPYC, Intel Xeon).", "a search of outer waters by a learned potential (OrbMol-v2, with a cheap continuum), with a closed-shell stand-in for the centre, 4 runs (64 to 76 atoms): 2,080 to 3,152 s each on 32 vCPUs (AMD EPYC).", "def2-TZVPD single points in PySCF, in three functionals in SMD water, 3 runs (67 to 76 atoms): 1,318 to 1,698 s each on 60 vCPUs (Intel Xeon).", "def2-TZVPD single points in PySCF, in three functionals in SMD water (64 atoms): 1,400 s on 32 vCPUs (AMD EPYC).", "vibrations with outer waters by B3LYP-D4 in C-PCM water, in PySCF, 15 runs (45 to 76 atoms): 1,426 to 5,436 s each on 32 vCPUs (AMD EPYC, Intel Xeon).", "relaxation with outer waters by B3LYP-D4 in C-PCM water, in PySCF, 3 runs (45 atoms): 764 to 1,092 s each on 16 vCPUs (AMD EPYC, Intel Xeon).", "def2-TZVPD single points in PySCF, in three functionals in SMD water, 3 runs (45 atoms): 601 to 664 s each on 16 vCPUs (AMD EPYC).", "def2-TZVPD single points in PySCF, in four functionals in SMD water, and in ωB97M-V also in C-PCM and a vacuum, 5 runs (34 to 40 atoms): 866 to 1,697 s each on 16 vCPUs (AMD EPYC)."]}